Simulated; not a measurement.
{"formula": "AlSiP", "space_group": "R3m", "property": "Pockels effect", "method": {"name": "r²SCAN perturbation theory for χ⁽²⁾, the Raman tensors, the Born charges and the vibrations at Γ, in a clamped cell at 0 K and at low optical frequency", "program": "The DFT code, with our own scripts for combining those by Veithen, Gonze and Ghosez's formula", "known_error": "In our tests on three crystals whose gaps in r²SCAN are under 1.5 eV, CdSe's r was 0.9 times the measured one, GaAs's 1.4 times, and CuCl's had the wrong sign."}, "notes": ["r is in Voigt's notation, with x along a and z along c. Symmetry gives the entries that aren't listed, and all change sign in the inverted crystal.", "Each largest value is over all polarisations of the light and directions of the field. The field's sense, which isn't given, is the one that makes r positive, and its parts' signs follow that.", "A field E changes the refractive index n by −n³rE/2.", "The remaining notes are on the crystal's structure and ground state.", "The gap in r²SCAN is typically 20 to 30% too narrow, by our tests."], "values": {"largest_r_pm_per_V": 1.2, "largest_n3r_pm_per_V": 33.8, "largest_n3r_over_the_permittivity_along_the_field_pm_per_V": 3.09, "of_the_largest_r": {"light_polarised": "along c", "field": "along c", "electrons_part_pm_per_V": 2.07, "ions_part_pm_per_V": -0.87, "clamped_permittivity_along_the_field": 10.9, "vibrations_that_give_most": [{"frequency_cm-1": 476, "part_pm_per_V": -0.45, "kinetic_energy": "68% on Si and 25% on P"}, {"frequency_cm-1": 450, "part_pm_per_V": -0.3, "kinetic_energy": "52% on Al and 39% on P"}]}, "r_pm_per_V": {"r33": 1.2, "r13": -0.14, "r51": -0.11, "r22": -0.05}, "electrons_parts_pm_per_V": {"r33": 2.07, "r13": -0.25, "r51": -0.24, "r22": 0.05}, "ions_parts_pm_per_V": {"r33": -0.87, "r13": 0.11, "r51": 0.12, "r22": -0.1}, "refractive_indices_for_light_polarised": {"across c": 2.989, "along c": 3.042}}, "structure": {"cell": {"a": 3.856, "c": 28.693}, "sites": [["Al", "3a", 0, 0, 0], ["Al", "3a", 0, 0, 0.4445], ["Si", "3a", 0, 0, 0.2194], ["Si", "3a", 0, 0, 0.9133], ["P", "3a", 0, 0, 0.1397], ["P", "3a", 0, 0, 0.3623]], "relaxed_in": "r²SCAN", "starting_structure": "a calculated one from the Alexandria database"}, "ground_state": {"method": "r²SCAN", "program": "dft", "energy_above_hull_meV_per_atom": 61, "magnetic_order": "none"}, "notes_on_the_results": {"notes": ["The electrons' response keeps r²SCAN's own gap, which is about 1.4 eV on its k-mesh, though a mesh can miss the band edges. The cell is clamped, as above its acoustic resonances, so the part that a piezoelectric strain adds is left out.", "The product n³r is largest for about the same light and field as r.", "The ratio of n³r to the clamped permittivity along the field is largest for about the same light and field as r."]}, "run_times": {"this_property": ["r²SCAN DFPT Raman tensors and χ⁽²⁾ with their ground state (6 atoms, 6×6×6 k-mesh, 13×13×13 k-mesh for the density and further k-points of its own for the field's response): 1.9 min on 16 vCPUs (AMD EPYC).", "r²SCAN DFPT Γ-point phonons, permittivity and Born charges with their ground state (6 atoms, 121 k-points, further k-points of its own for the field's response): 16 s on 16 vCPUs (AMD EPYC).", "Together these used 34 vCPU-minutes."]}}